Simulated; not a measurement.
{"formula": "GeSe", "space_group": "Pnma", "property": "point defect", "of": {"defect": "Ga on Ge's site"}, "method": {"name": "DD-RSH-CAM supercell at one k-point, with the atoms relaxed from where r²SCAN+rVV10 left them after a search in PBEsol, and corrected for its size, with r²SCAN+rVV10's changes of energy in a larger supercell of 96 atoms", "program": "VASP 6.6.1, with our DFT code for the band gap and the permittivities, and pydefect 0.10.1 for the correction", "known_error": "Seventeen donors' levels were 0.19 eV from measured ones on average, but the six deeper than 0.1 eV were 0.4 off and the worst 1.7; those tests had no larger supercell and no relaxation in the hybrid."}, "notes": ["Charges from +1 to −1 were calculated, in a supercell of 48 atoms whose images lie 9.9 Å apart. There, at one mean-value k-point, away from Γ, VASP relaxed eleven defect structures with PBEsol, and then, with r²SCAN+rVV10, the best at each charge that the defect held. A relaxation stops, often at its first step in the second functional, once it is predicted to gain under 4 meV more in the first or 8 meV in the second, and that gain is counted. One that runs out of steps may have up to 50 meV left. The size correction (after Kumagai and Oba) uses a static permittivity of 17 to 22 by axis.", "Only the nearest neighbours are listed, so longer bonds may be left out.", "The remaining notes are on the crystal's structure and ground state.", "A real form can lie above another if it is made at high pressure or temperature. DFT can also misrank two forms, as r²SCAN puts rutile above anatase, and hcp Co above bcc."], "caution": "Some of these results are doubtful; see the notes after them.", "values": {"host_band_gap_eV": 1.35, "stable_charges": [1, 0, -1], "transition_levels": [{"charges": "+1/0", "above_valence_band_eV": 0.43, "below_conduction_band_eV": 0.92}, {"charges": "0/-1", "above_valence_band_eV": 0.49, "below_conduction_band_eV": 0.86}], "capture_of_a_carrier": {"charge_before": 0, "captures": "electron", "zero_phonon_line_eV": 0.86, "relaxation_energy_eV": 0.36, "mean_phonon_energy_meV": 20, "huang_rhys_factor": 17.7, "classical_barrier_to_nonradiative_capture_eV": 0.18, "emission_peak_if_radiative_eV": 0.5, "emission_width_at_300_K_eV": 0.33}}, "structure": {"cell": {"a": 10.957, "b": 3.798, "c": 4.547}, "sites": [["Ge", "4c", 0.1242, 0.25, 0.1164], ["Se", "4c", 0.3518, 0.25, 0.9896]], "relaxed_in": "r²SCAN+rVV10", "starting_structure": "a measured one from the Crystallography Open Database"}, "ground_state": {"method": "r²SCAN+rVV10", "program": "our DFT code", "energy_above_hull_meV_per_atom": 29, "magnetic_order": "none"}, "notes_on_the_results": {"notes": ["VASP then relaxed the perfect cell and three of the defect's structures in DD-RSH-CAM, on the same lattice but without dispersion forces. The perfect cell's atoms moved by up to 0.02 Å, which gained 0.07 eV, and the defect's structures were given the same moves beforehand. The valence-band top is the perfect cell's highest level, moved by r²SCAN's step from its k-point to the true top. The gap of 1.35 eV is DD-RSH-CAM's by our DFT code on r²SCAN's structure, plus the 0.04 eV by which relaxing widened it at the cell's k-point. DD-RSH-CAM's share of exact exchange falls from 100% at short range to 8% at long range, which is the inverse of the crystal's electronic permittivity, and is half way between at 0.4 Å.", "With r²SCAN+rVV10, VASP also relaxed the states that are stable or nearly so in a larger supercell, of 96 atoms whose images lie 14.2 Å apart, and corrected them likewise. That changed their energies by +0.04 eV at +1, +0.03 eV at 0 and +0.01 eV at −1. DD-RSH-CAM wasn't run in that cell, and its energies at those charges are given the same changes.", "As the Fermi level rises through the gap, the defect's charge goes from +1 to 0, then −1. (+1/0) lies 0.43 eV above the valence-band top and 0.92 eV below the conduction-band bottom. (0/−1) lies 0.49 eV above the valence-band top and 0.86 eV below the conduction-band bottom.", "Counting from the valence-band top, the study from r²SCAN+rVV10's energies, in HSE06's gap of 1.4 eV, has (+1/0) at 0.29 eV; (0/−1) at 0.42 eV. That puts (+1/0) 1.07 eV and (0/−1) 0.94 eV below HSE06's conduction-band bottom.", "At a charge of −1, it has 4 Se at 2.71 to 3.30 Å and 2 Ge at 3.06 Å, where Ge had 4 Se at 2.53 to 3.50 Å, and lies 0.4 Å off the site. At a charge of 0, with one unpaired electron and 38% of the atoms' spin on one Ga, it has 3 Se at 2.54 Å, where Ge had 3 Se at 2.54 Å. At a charge of +1, it has 3 Se at 2.36 Å, where Ge had 3 Se at 2.54 Å, and lies 0.9 Å off the site.", "The defect's own relaxation in DD-RSH-CAM gained 0.03 eV at +1, 0.02 eV at 0 and 0.02 eV at −1.", "At a charge of 0 the defect can capture an electron from the conduction-band bottom, which frees 0.86 eV. The atoms then move, by 4.7 amu^½ Å in mass-weighted distance, and give 0.36 eV to phonons, so the emission peaks at 0.50 eV. Of that relaxation, 0.05 eV is the correction for the cell's size, mostly for the ions' polarisation beyond it. The motion and its forces are only those within the cell. By the forces that set off that motion, the phonons' mean energy is 20 meV, and so the Huang–Rhys factor is 18. That makes the band 0.20 eV wide at half its height in the cold, and 0.33 eV at 300 K. The two states' parabolas cross 0.18 eV up, which is the classical barrier to capture without light. Any error in DD-RSH-CAM's gap passes into these energies. Stiff modes rule the phonons' mean energy, so the Huang–Rhys factor is a lower bound. This hybrid's light wasn't checked against measurement.", "The charge 0 is stable by only 0.03 eV, which is within this method's error, so it may not be stable at all.", "The remaining notes are on the crystal's structure and ground state.", "The crystal lies 29 meV per atom above another structure of this formula, one from Alexandria in space group R-3m.", "At its size, the gap in r²SCAN+rVV10 is typically 20 to 40% too narrow, by our tests, and can be under half the real one."]}, "run_times": {"this_property": ["Our DFT code, r²SCAN DFPT permittivity and Born charges with their ground state (8 atoms, 120 k-points, 576-point k-mesh for the density and further k-points of its own for the field's response): 5.0 min on 4 vCPUs (Intel Xeon 6975P-C).", "Our DFT code, RPA@r²SCAN dielectric matrix at one q-point with its ground state (8 atoms, 4 k-points, 789 empty bands, 150 eV screening cutoff): 10 s on 16 vCPUs (AMD EPYC).", "Our DFT code, DD-RSH-CAM single point (8 atoms, 108 k-points): 59 s on 16 vCPUs (AMD EPYC 9R45).", "Our DFT code, DD-RSH-CAM's screened stand-in single point with band energies (8 atoms, 108 k-points, bands at 6 k-points): 85 s on 16 vCPUs (AMD EPYC).", "Our DFT code, r²SCAN single point, 2 runs (8 atoms): 8 s (60 k-points) and 13 s (210 k-points) on 4 vCPUs (AMD EPYC).", "Our DFT code, r²SCAN single point with band energies, 3 runs (8 atoms): from 5 s (120 k-points, bands at 4 k-points) to 14 s (60 k-points, bands at 84 k-points) on 4 vCPUs (AMD EPYC), summing to 28 s.", "Our DFT code, HSE06 single point with band energies (8 atoms, 108 k-points, bands at 6 k-points): 1.9 min on 16 vCPUs (AMD EPYC).", "Our DFT code, r²SCAN DFPT Γ-point phonons, permittivity and Born charges with their ground state (8 atoms, 120 k-points, 576-point k-mesh for the density and further k-points of its own for the field's response): 93 s on 16 vCPUs (AMD EPYC).", "pydefect, finite-size charge corrections, 16 runs: 2 to 3 s each on 4 vCPUs (AMD EPYC), summing to 43 s.", "Its runs, timed or not, include those on the perfect crystal, and the semilocal search for the defect's structures."]}}